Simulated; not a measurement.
{"formula": "YAg2ScO4", "space_group": "P-3m1", "property": "Seebeck coefficient against doping and temperature", "of": {"carriers": "holes"}, "method": {"name": "Boltzmann equation at a constant relaxation time, on r²SCAN's bands with spin–orbit coupling", "program": "The DFT code and BoltzTraP2 26.3.1", "known_error": "In our only tests with gaps over 1 eV in r²SCAN, on three oxides and TiCoSb, whose gaps reach 2.2 eV, it fell short of all 14 measured coefficients, typically by a third. Our checks add no k-points between the lines that a note describes, so a value can occasionally be off by several times what they show, above all where many bands cross near an edge, as in a supercell."}, "notes": ["Each mass is that of one parabolic band with as many holes and the same conductivity or Seebeck coefficient.", "The values without an axis are for grains of all orientations side by side.", "While one sign of carrier conducts, the coefficient depends on how the relaxation time changes with energy, and not on its length. The second set of values has scattering in proportion to the density of states, which in doped crystals missed measurements by more, nearly always falling short, and sometimes had the wrong sign.", "Doping only moves the Fermi level in the static crystal's bands, which is crude at 10²¹ per cm³. Phonon drag and polarons are left out, and whether the crystal can be so doped or so heated isn't calculated.", "The remaining notes are on the crystal's structure and ground state.", "r²SCAN puts Cu's and Ag's filled d levels too high, so such a compound's gap is typically 0.8 to 1.5 eV too narrow, and can close."], "caution": "Some of these results are doubtful; see the notes after them.", "values": {"net_doping_per_cm3": [1e+18, 1e+19, 1e+20, 1e+21], "seebeck_coefficient_microvolt_per_K": {"300 K": [755, 557, 360, 173], "600 K": [830, 632, 433, 238], "900 K": [862, 663, 465, 267]}, "seebeck_coefficient_with_scattering_by_density_of_states_microvolt_per_K": {"300 K": [712, 514, 318, 152], "600 K": [838, 640, 442, 256], "900 K": [890, 692, 494, 298]}, "seebeck_coefficient_by_axis_microvolt_per_K": {"a": {"300 K": [756, 558, 361, 175], "600 K": [832, 634, 436, 240], "900 K": [864, 666, 468, 269]}, "c": {"300 K": [745, 547, 350, null], "600 K": [816, 617, 419, 223], "900 K": [844, 645, 447, 248]}}, "conductivity_over_relaxation_time_1e18_per_ohm_m_s": {"300 K": [0.013, 0.13, 1.3, 12], "600 K": [0.011, 0.11, 1.1, 11], "900 K": [0.011, 0.11, 1.1, 10]}, "conductivity_over_relaxation_time_by_axis_1e18_per_ohm_m_s": {"a": {"300 K": [0.017, 0.17, 1.7, 15], "600 K": [0.015, 0.15, 1.4, 14], "900 K": [0.014, 0.14, 1.4, 14]}, "c": {"300 K": [0.0059, 0.059, 0.58, 5.1], "600 K": [0.0045, 0.045, 0.45, 4.2], "900 K": [0.004, 0.04, 0.39, 3.8]}}, "fermi_level_below_the_valence_band_top_eV": {"300 K": [-0.17, -0.11, -0.05, 0.02], "600 K": [-0.39, -0.27, -0.15, -0.02], "900 K": [-0.62, -0.44, -0.26, -0.07]}, "conductivity_mass_in_electron_masses": {"300 K": [2.1, 2.1, 2.1, 2.4], "600 K": [2.5, 2.5, 2.5, 2.6], "900 K": [2.6, 2.6, 2.7, 2.7]}, "seebeck_mass_in_electron_masses": {"300 K": [7.6, 7.6, 7.6, 7.5], "600 K": [6.8, 6.8, 6.8, 6.6], "900 K": [5.8, 5.8, 5.8, 5.6]}, "highest_power_factor_over_relaxation_time_1e10_W_per_m_K2_s": {"300 K": 36, "600 K": 61, "900 K": 75}, "doping_at_that_power_factor_per_cm3": {"300 K": 1e+21, "600 K": 1e+21, "900 K": 1e+21}, "seebeck_coefficient_at_that_power_factor_microvolt_per_K": {"300 K": 173, "600 K": 238, "900 K": 267}, "gap_of_these_bands_eV": 2.7}, "structure": {"cell": {"a": 3.357, "c": 12.421}, "sites": [["Ag", "2d", "1/3", "2/3", 0.2561], ["Y", "1a", 0, 0, 0], ["Sc", "1b", 0, 0, 0.5], ["O", "2d", "1/3", "2/3", 0.0898], ["O", "2d", "1/3", "2/3", 0.4225]], "relaxed_in": "r²SCAN", "starting_structure": "a calculated one from the Open Quantum Materials Database"}, "ground_state": {"method": "r²SCAN", "program": "dft", "energy_above_hull_meV_per_atom": 41, "magnetic_order": "none"}, "notes_on_the_results": {"notes": ["The bands have a gap of 2.70 eV, against a gap of 2.72 eV without spin–orbit coupling.", "The sums count the calculated bands' states within 1.2 eV of the band edges, with BoltzTraP2's limit on the Fermi function's argument (fd._FD_XMAX) set to 60. For the second set, our script finds the mean squared velocity at each energy in bins of 0.005 meV, on up to eight randomly shifted k-meshes.", "BoltzTraP2 interpolated the bands from 449 k-points that symmetry leaves distinct, and misses further points near the edges by about 1 meV. The crystal's lattice planes lie up to 12.4 Å apart, so each k-point near a band edge was put on a line of 12 across the zone, at right angles to those planes. As a check, the sums were repeated with lines of half as many, and with a Fourier series that is smoother from one line to the next, each time with other random shifts. That changes the given tables of Seebeck coefficients and conductivities by 5% or less, with a coefficient's size taken as at least 86 μV/K and at most 500. Any that it changes by over 5%, or doesn't give, is null, as is an axis's coefficient wherever its conductivity is. So is any mass or power factor that rests on one, or itself changes by over 10%, or whose best doping isn't settled.", "The highest power factor is sought among the dopings of 10¹⁷ to 10²¹ per cm³ that give the coefficient the carriers' own sign, and leave the Fermi level within 0.5 eV of the gap. At 300, 600 and 900 K it is still rising at one of those limits."]}, "run_times": {"this_property": ["r²SCAN+SOC single point with band energies, 3 runs (8 atoms, 98 k-points): from 7 s (bands at 42 k-points) to 24 s (bands at 154 k-points) on 16 vCPUs (Intel Xeon), summing to 41 s.", "r²SCAN+SOC single point with band energies, 2 runs (8 atoms, 98 k-points): 30 s (bands at 136 k-points) and 32 s (bands at 137 k-points) on 4 vCPUs (Intel Xeon).", "BoltzTraP2, band interpolation and Boltzmann transport, 3 runs (8 atoms, 6 bands): from 15 s (449 irreducible k-points) to 17 s (275 irreducible k-points) on 4 vCPUs (AMD EPYC), summing to 47 s.", "Together these used 18 vCPU-minutes."]}}